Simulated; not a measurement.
{"formula": "Ir3PdAl4", "space_group": "P4/mmm", "property": "relaxed structure and formation energy", "method": {"name": "r²SCAN", "program": "our DFT code", "known_error": "On alloys and other crystals with few anions or none in our tests, it missed measured formation enthalpies by 0.05 eV per atom and volumes by 1.5% on average. Its competing phases and elements may have used any of our builds. Put on one zero, their energies agreed within 0.13 meV per atom in nine of ten, but about one magnetic run in fifty ended in another state."}, "notes": ["A learned potential took the relaxation's first steps, and DFT finished it. No distortion of lower symmetry was looked for, except any that an order of spins or orbitals brings, so the crystal may be unstable against one.", "The values with spin–orbit coupling rest on a further run, with no atom moved. All the others leave it out. In our tests on six compounds, our DFT code and VASP differed by 0.01 eV per atom on average in the coupling's effect on the formation energy.", "The hull is built from a list of measured and predicted phases of these elements, in the same method. Most of those were relaxed by a learned potential and then loosely by DFT, which in a few left the potential's cell as it was.", "In our tests the cohesive energies of 22 transition metals missed by 0.4 eV per atom on average, and a compound carries its elements' errors in proportion.", "The states at the Fermi level are averaged over about 0.1 eV.", "A label such as Ir1 counts that element's sites, in the structure's order.", "The formation energy is relative to fcc Ir, fcc Pd (ferromagnetic in r²SCAN, unlike the real metal; the moments lower that metal by about 10 meV per Pd atom) and fcc Al.", "Our list of phases has no other structure of this formula, so none was compared."], "values": {"formation_energy_eV_per_atom": -0.972, "energy_above_hull_meV_per_atom": 38, "cohesive_energy_eV_per_atom": 5.95, "band_gap_eV": 0.0, "states_at_fermi_level_per_eV_per_atom": 0.27, "unenhanced_sommerfeld_coefficient_mJ_per_K2_per_mol_of_atoms": 0.65, "density_g_per_cm3": 12.06, "volume_Å3_per_atom": 13.61, "magnetic_order": "none", "formation_energy_with_spin_orbit_eV_per_atom": -0.949, "band_gap_with_spin_orbit_eV": 0.0, "states_at_fermi_level_with_spin_orbit_per_eV_per_atom": 0.28, "dimensions_of_bonding": 3, "is_polar": false, "nearest_neighbours_Å": {"Ir–Al": 2.6, "Pd–Al": 2.6}, "neighbours": {"Ir1": "8 Al at 2.61 Å and 6 Ir (2 at 2.98 and 4 at 3.02 Å)", "Ir2": "8 Al at 2.60 Å, 2 Ir at 2.98 Å and 4 Pd at 3.02 Å", "Ir3": "8 Al at 2.61 Å, 2 Pd at 2.98 Å and 4 Ir at 3.02 Å", "Pd": "8 Al at 2.60 Å and 6 Ir (2 at 2.98 and 4 at 3.02 Å)", "Al": "6 Ir (2 at 2.60 and 4 at 2.61 Å), 2 Pd at 2.60 Å and 6 Al (1 at 2.97, 1 at 2.98 and 4 at 3.02 Å)"}, "lowest_mixture_of_other_formulas": [{"formula": "IrAl", "space_group": "Pm-3m", "share_of_atoms": 0.75, "formation_energy_eV_per_atom": -1.037, "structure_is_from": "the Materials Project"}, {"formula": "PdAl", "space_group": "P2_13", "share_of_atoms": 0.25, "formation_energy_eV_per_atom": -0.926, "structure_is_from": "the Materials Project"}], "energy_above_that_mixture_meV_per_atom": 38}, "structure": {"cell": {"a": 4.277, "c": 5.95}, "sites": [["Ir", "1a", 0, 0, 0], ["Ir", "1b", 0, 0, 0.5], ["Ir", "1c", 0.5, 0.5, 0], ["Pd", "1d", 0.5, 0.5, 0.5], ["Al", "4i", 0, 0.5, 0.2504]], "relaxed_in": "r²SCAN", "before_relaxation": {"source": "a calculated one from the Alexandria database", "space_group": "P4/mmm", "cell": {"a": 4.306, "c": 6.013}, "sites": [["Ir", "1a", 0, 0, 0], ["Ir", "1b", 0, 0, 0.5], ["Ir", "1c", 0.5, 0.5, 0], ["Pd", "1d", 0.5, 0.5, 0.5], ["Al", "4i", 0, 0.5, 0.2503]]}}, "notes_on_the_results": {"notes": ["No lower state came from starting with parallel spins."]}, "run_times": {"relaxation_and_ground_state": ["The learned potential PET-MAD, first guess at the structure, which DFT may not use (8 atoms): 15 s on 4 vCPUs (AMD EPYC).", "Our DFT code, r²SCAN single point, 5 runs (8 atoms): from 6 s (294 k-points, light settings) to 12 s (294 k-points, spin-polarised, light settings) on 4 vCPUs (AMD EPYC), summing to 47 s.", "Our DFT code, r²SCAN relaxation (8 atoms, 360 k-points, 7 steps): 20 s on 4 vCPUs (AMD EPYC).", "Our DFT code, r²SCAN relaxation (8 atoms, 768 k-points, 4 steps): 8 s on 16 vCPUs (AMD EPYC).", "Our DFT code, r²SCAN single point with band energies (8 atoms, 392 k-points, bands at 207 k-points): 12 s on 4 vCPUs (AMD EPYC).", "Our DFT code, r²SCAN single point with density of states (8 atoms, 245 k-points, 1,960-point k-mesh for the density of states): 12 s on 4 vCPUs (AMD EPYC).", "Our DFT code, r²SCAN+SOC single point with density of states (8 atoms, 245 k-points, 1,960-point k-mesh for the density of states): 15 s on 16 vCPUs (AMD EPYC).", "Together these used 13 vCPU-minutes."]}}